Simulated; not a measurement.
{"property": "binding of a point defect to a dislocation", "host": "Si", "host_structure": "diamond-cubic", "dislocation": "perfect screw dislocation", "burgers_vector": "1/2⟨110⟩, 3.85 Å long", "line": "⟨110⟩", "form": "glide set, reconstructed with a double period, which in r²SCAN lies 0.08 eV/Å above the lowest form found", "defect": "Fe in place of Si", "series": ["Substitutes for Si, and its vacancy, at the perfect screw dislocation (glide set) in Si, by defect", "Fe in place of Si at the dislocations of Si, by dislocation", "Substitutional Fe at the perfect screw dislocation (glide set) in diamond-cubic elements, by host"], "definition": "The defect's energy in the perfect crystal less that at its best place found at the core, each over the same cell without it, so that a positive value means attraction. The defect is defined by the atoms added and removed, and may take any shape. The main value has the Fermi level at the middle of each method's own gap, and on each side the charge that HSE06 makes stable there, among those found. The cores' own bands keep their filling.", "cell": "A periodic cell of 576 atoms, 15.4 Å long along the line, has two straight dislocations of opposite sign. Each lies 19 Å from the nearest other, and the cell was strained to cancel its mean stress, except along the line. They were begun undissociated, and the cell is too small for widely split partials. One dislocation takes the defect.", "method": "Plane-wave PAW DFT in our DFT code, at 0 K, with no vibrations or spin–orbit coupling. Every run has a cutoff of 330 eV (the middle of its fade, and below the program's default for many elements) and Gaussian smearing of 0.01 eV. r²SCAN relaxed the structures, at its own lattice. The values in HSE06 and a dielectric-dependent r²SCAN hybrid (8.5% exact exchange, which is 1/ε∞ in r²SCAN) are single points on those. Each supercell's energy follows our DFT code's search for lower electronic states, magnetic ones included. The reference is a perfect supercell of 576 atoms with the same length along the line. Forces are under 0.02 eV/Å, at the k-point (¼, ¼, ¼). Charged cells have Kumagai and Oba's correction, with r²SCAN's static permittivity (a mean of 11.7), and the two cells are aligned by the potential at the atoms farthest from the cores. A charge counts only where our own test finds its carriers bound to the defect, and not spread through the cell or along a core. A carrier that only a hybrid's own relaxation would trap is missed.", "search": "At the core the learned potential PET-OMat made 63 relaxations, from unlike sites and from random leaps. At each charge of the main search another learned potential relaxed 43 starts. DFT relaxed 18 structures: the lowest of those and some sites picked for their strain or bonding, and at other charges its own lowest and some with a bond opened. The perfect crystal was searched likewise, with 10 in DFT.", "known_errors": "This kind of calculation missed its small check against measurements. In Si, r²SCAN binds neutral O 44% and neutral B 90% more strongly than measured, and neutral Au 53% more weakly, though measurements average over sites. A weaker check of sites, mostly against images of nitride alloys, passed with 9 of 10: in eight cases in GaN, AlN and diamond (four from one experiment) r²SCAN puts the solute on the observed side of the core, as its size alone would, and in GaN it picks the dislocation that gathers more Al, but not the one that gathers more Mg. Binding energies in other hosts, and the charge levels, are unchecked. In 15 repeats, a cell with 1.8 times the atoms changed r²SCAN's binding by 0.025 eV (3%) on average, and by up to 0.08 eV (20%) for a charged dopant in GaAs. In 5, a longer line changed it by 0.016 eV (1%) on average. In 29 random cases, two searches from different seeds, one twice as wide and neither with exchanges of atoms, gave main values within 0.05 eV in 25. For a vacancy and an interstitial in SiC they differed by 0.6 and 0.7 eV (19 and 66%). In 6 cases the energy at some charge differed by over 0.1 eV, so the other charges and the levels are less sure. On 67 bindings in 14 semiconductors, r²SCAN in VASP differed by 0.024 eV (2%) on average, and at most by 0.18 eV (43%), for Cu in InP. That leaves out five in which VASP ended in another spin state, and those in which it gave no value. In 58 tests of r²SCAN, PBEsol and RPBE on small cells, these settings gave forces within 0.5% of those at 600 eV with the default cores.", "charge": {"at_the_core": 0, "in_the_perfect_crystal": -1}, "binding_energy_eV": {"r²SCAN": 1.35, "HSE06": 1.29, "dielectric-dependent r²SCAN hybrid": 1.26}, "by_charge": {"+2": {"r²SCAN at the core": "leaves holes in a band", "r²SCAN in the perfect crystal": "4 Si at 2.38 Å, 2.0 μB, and metastable, as freeing carriers to a band gains 0.13 eV"}, "+1": {"r²SCAN at the core": "not calculated"}, "−1": {"r²SCAN at the core": "4 Si at 2.34–2.38 Å, 3.0 μB", "r²SCAN in the perfect crystal": "4 Si at 2.37 Å, 5.0 μB", "binding_eV": {"r²SCAN": 1.15}}, "−2": {"r²SCAN at the core": "leaves electrons in a band", "r²SCAN in the perfect crystal": "leaves electrons in a band"}}, "charge_levels": {"about": "Transitions between the charges that count, in eV above the perfect crystal's valence edge, so with no shallow, hydrogen-like ones. HSE06 has only the charges that r²SCAN makes stable in or near its gap, at the core or in the crystal. The core's are given only within the window in which the clean core stays neutral, as judged by the clean array's bands and by opening a bond to trap two carriers.", "HSE06": {"crystal's_gap": 1.15, "in_the_perfect_crystal": {"+1/0": 0.11, "0/−1": 0.4}, "window": [0.22, 0.95], "at_the_core": {"0/−1": 0.8}, "binding_eV_with_the_Fermi_level_at_the_window's_ends": [1.47]}}, "by_place": {"about": "r²SCAN's binding at each unlike place that it relaxed, with the charge 0 there and in the perfect crystal.", "columns": ["x from the core's middle (Å)", "y", "the clean site's volume (% over the crystal's)", "nearest atoms", "binding (eV)"], "rows": [[-2.6, -0.5, 4.8, "4 Si at 2.35–2.39 Å, with 2 μB, for 4 in the crystal"], [0.5, -2.6, 4.9, "4 Si at 2.35–2.39 Å, with 2 μB, for 4 in the crystal"], [1.0, -0.3, 4.7, "4 Si at 2.32–2.47 Å, with 2 μB, for 4 in the crystal"], [0.6, -0.8, 4.5, "4 Si at 2.33–2.47 Å, with 2 μB, for 4 in the crystal"], [-3.7, 0.4, -3.7, "5 Si at 2.27–2.80 Å, with 2 μB, for 4 in the crystal"], [2.8, 2.4, 1.9, "5 Si at 2.37–2.94 Å"], [-9.3, -9.8, 0.1, "4 Si at 2.36–2.38 Å", "between the dislocations"]]}, "structures_in_r²SCAN": {"about": "Of the main states. Atoms are given in Å from the guest, with z along the line, and at the core y normal to {111}. The crystal's nearest neighbours are 2.36 Å apart. A Löwdin charge depends on its basis, and suits only a comparison of the two places.", "clean_core": {"period_ang": 7.7, "in_7.70_ang_of_line": {"rings_of_3_4_5_or_7_atoms": {"5": 4, "7": 8}, "atoms_without_their_four_usual_neighbours": {}}, "shortest_and_longest_bonds_ang": {"Si–Si": [2.29, 2.52]}, "least_and_greatest_bond_angle_deg": [92, 126]}, "at_the_core": {"ang_from_the_core's_middle": 2.7, "clean_site's_Voronoi_volume_percent_over_the_crystal's": 4.8, "clean_site's_neighbours": {"Si": 4}, "electron's_potential_energy_at_the_clean_site_over_the_far_atoms'_eV": -0.12, "nearest_atoms": "4 Si at 2.35–2.39 Å", "ang_off_its_site": 0.23, "host_atoms_that_moved_over_0.3_bonds": 0, "Lowdin_charge_e": 0.66, "moment_added_to_the_cell_muB": 2.0, "guest's_Hirshfeld_moment_muB": 2.28, "atoms": ["Fe 0.00 0.00 0.00", "Si -1.23 0.65 1.90", "Si 1.75 1.08 -1.15", "Si -0.16 -2.19 0.90", "Si -1.22 0.98 -1.81", "Si 1.00 -2.88 -1.03", "Si 3.24 -0.06 0.39", "Si -1.33 3.08 1.58", "Si -0.29 0.14 -3.76", "Si -0.10 -2.18 -3.15", "Si -3.44 0.11 -1.72", "Si -2.33 -3.06 0.59", "Si 1.96 3.35 -0.69", "Si 3.25 -2.29 -0.48", "Si -0.32 0.04 4.02", "Si -3.50 0.05 2.08", "Si 1.84 1.04 -3.60", "Si -1.36 3.30 -2.23", "Si 0.86 3.92 1.37"]}, "in_the_perfect_crystal": {"nearest_atoms": "4 Si at 2.37 Å", "ang_off_its_site": 0.0, "host_atoms_that_moved_over_0.3_bonds": 0, "Lowdin_charge_e": 0.96, "moment_added_to_the_cell_muB": 5.0, "guest's_Hirshfeld_moment_muB": 3.45, "charge_correction_eV": 0.06, "atoms": ["Fe 0.00 0.00 0.00", "Si 1.12 -0.79 -1.93", "Si 1.12 -0.79 1.93", "Si -2.23 -0.79 0.00", "Si 0.00 2.37 0.00", "Si 0.01 -0.01 -3.84", "Si 0.01 -0.01 3.85", "Si -3.34 -0.01 -1.91", "Si -1.10 3.15 -1.91", "Si -3.34 -0.01 1.92", "Si -1.10 3.15 1.92", "Si -2.23 -3.14 0.00", "Si 3.33 -0.01 -1.93", "Si 1.12 -3.14 -1.93", "Si 3.33 -0.01 1.94", "Si 2.21 3.15 0.00", "Si 1.12 -3.14 1.94"]}}, "run_times": ["r²SCAN relaxation of the host alone in the dipole's cell, with a search for lower electronic states, in our DFT code (576 atoms): 301 s on 32 vCPUs (AMD EPYC).", "a search of a defect's sites and shapes, with the learned potential PET-OMat, 2 runs (576 atoms): 228 to 320 s each on 16 vCPUs (AMD EPYC).", "r²SCAN relaxation of the defect in the dipole's cell, with a search for lower electronic states, in our DFT code, 18 runs (576 atoms): 812 to 2,986 s each on 32 vCPUs (AMD EPYC).", "relaxations with a learned potential, and not DFT, 9 runs (576 atoms): 5 to 13 s each on one shared H100.", "HSE06 single point of the defect in the dipole's cell, with a search for lower electronic states, in our DFT code (576 atoms): 200 s on one H100.", "HSE06 single point of the host alone in the dipole's cell, with a search for lower electronic states, in our DFT code (576 atoms): 44 s on one H200.", "HSE06 single point of the defect in the dipole's cell, with a search for lower electronic states, in our DFT code (576 atoms): 212 s on one H200.", "r²SCAN relaxation of carriers that the clean core traps, in the dipole's cell, with a search for lower electronic states, in our DFT code, 2 runs (576 atoms): 362 to 719 s each on 32 vCPUs (AMD EPYC).", "dielectric-dependent r²SCAN hybrid single point of the defect in the dipole's cell, with a search for lower electronic states, in our DFT code (576 atoms): 141 s on one H100.", "dielectric-dependent r²SCAN hybrid single point of the host alone in the dipole's cell, with a search for lower electronic states, in our DFT code (576 atoms): 59 s on one H200.", "r²SCAN relaxation of the host alone in the perfect supercell, with a search for lower electronic states, in our DFT code (576 atoms): 321 s on 32 vCPUs (AMD EPYC).", "r²SCAN relaxation of the defect in the perfect supercell, with a search for lower electronic states, in our DFT code, 10 runs (576 atoms): 1,152 to 2,491 s each on 32 vCPUs (AMD EPYC, Intel Xeon).", "HSE06 single point of the defect in the perfect supercell, with a search for lower electronic states, in our DFT code, 4 runs (576 atoms): 175 to 263 s each on one H200.", "HSE06 single point of the host alone in the perfect supercell, with a search for lower electronic states, in our DFT code (576 atoms): 47 s on one H100.", "dielectric-dependent r²SCAN hybrid single point of the defect in the perfect supercell, with a search for lower electronic states, in our DFT code (576 atoms): 203 s on one H200.", "dielectric-dependent r²SCAN hybrid single point of the host alone in the perfect supercell, with a search for lower electronic states, in our DFT code (576 atoms): 56 s on one H200."]}